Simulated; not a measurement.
{"property": "capture of carriers at a defect's level", "host": "bixbyite Y₂O₃", "formula": "Y2O3", "space_group": "Ia-3", "defect": "Sc on a site of Y", "symbol": "Sc_Y", "level": "(0/-1)", "lies_on": "site 1 of Y's 2 kinds (6 O at a mean 2.28 Å in the crystal)", "series": ["Capture at the levels of Sc_Y in bixbyite Y₂O₃", "Capture at the (0/-1) level of Sc_Y in bixbyite Y₂O₃, alone and with a neighbouring defect", "Capture at the (0/-1) level of defects on a site of Y in bixbyite Y₂O₃", "Capture at the (0/-1) level of Sc on a cation's site, in several hosts"], "method": "Every value is calculated by DFT, and not measured, in our plane-wave PAW DFT code. Each is under its method's name: the screened hybrid HSE06; DD-r²SCAN, which is r²SCAN with a share of 1/ε∞ = 0.267 of unscreened exact exchange; the middle-range hybrid HISS; or plain r²SCAN, whose gap is too narrow. The cell has 160 sites, on r²SCAN's lattice, with one mean-value k-point and smooth cutoffs centred on 510 eV (HSE06 and HISS) and 540 eV (DD-r²SCAN and r²SCAN). Each charge's start came from a search of many sites, shapes and spins in r²SCAN and HSE06. HSE06 relaxed those starts. To find two states that a downhill path joins, one charge's structure is then given the other charge and relaxed. Each method relaxed both states at those spins, and followed each along the line through the minima, with closed shells kept unpolarised. Lower electronic states were searched for at both minima's structures, and not at the other points. The points take a looser SCF tolerance than the default, which moved a test's energy by under 0.2 meV. Where the carrier leaves its orbital on the defect, the difference of the two curves is extended as a straight line. Levels have Kumagai and Oba's correction (Phys. Rev. B 89, 195205), and count from that method's own band edges. The ions beyond the cell are added, as a second vibration that a point charge displaces, to the relaxation energies, Huang–Rhys factors, light, barriers and cross-sections. Cross-sections follow Alkauskas, Yan and Van de Walle (Phys. Rev. B 90, 075202), on each method's anharmonic curves. All take HSE06's electron–phonon coupling with the bands within 26 meV of the edge, uncorrected for the cell's charge, and a point charge's Sommerfeld factor at HSE06's harmonic mean mass. That analysis is by our own code. There is no spin–orbit coupling, dispersion term, vibrational entropy or narrowing of the gap by vibrations.", "lab_check": {"result": "This kind missed most of the marks that were set before it was compared with measurements. Only its levels passed. The figures are HSE06's, mostly for Si, Ge and GaN, and no gate oxide or silicon nitride was checked.", "levels": "Passed in HSE06 and DD-r²SCAN, and missed in the other two. 55 of 57 were found, and missed by 0.13 eV on average (10% of the gap), and by up to 0.67. DD-r²SCAN's missed by 0.13, HISS's by 0.18 and r²SCAN's by 0.28. Differences within a host missed by 0.14 eV, which is 90% of their mean size, though those over 0.2 eV had the right sign in 93% of pairs. The only three in oxides (Ga₂O₃ and ZnO) were all about 0.4 eV too shallow (34 to 71% of their depth). HSE06's gaps of GaN and AlN are 8% too narrow, and the other hybrids' 5 to 16% too wide. Oxides' gaps may be further off.", "relaxation_energies": "Missed. 20 were too large by 0.17 eV on average (53% of the measured mean), as an offset and not a factor, and the other hybrids' were larger still. In GaN about 0.07 eV of that comes from how the measured ones are defined. Changes within a host were good to 28%, and those over 0.1 eV had the right sign in 96% of pairs. Ten phonon energies were 37% too low, largely as they leave out the ions beyond the cell.", "light": "Missed. All 16 energies were too low, by 0.45 eV on average (17%; DD-r²SCAN's missed by 12% and HISS's by 11%) and by up to 1.3 in ZnO, though changes over 0.2 eV within a host all had the right sign. Ten widths in GaN were within 11% on average, but their order was unreliable.", "cross_sections": "Missed badly. 30 of 44 got a value. The 16 that release under three times their relaxation energy were off by a median factor of 10, and by up to 10⁵. The other 14 were off by a median factor of about 6,000, and by up to 10¹⁰ or more, nearly all too low, as were all 7 at attractive centres.", "barriers": "Missed. The cross-sections' own had a value for only 11, which missed by 0.02 eV on average, or as much as their size. Of the 16 classical barriers on the curves, 8 were under 0.1 eV, and the rest were 0.12 to 2.3 eV. So a high barrier or a small cross-section here doesn't show that the real capture is slow."}, "known_error": "A random sample, of 69 levels of 25 defects, was repeated in HSE06 in a cell about twice as large, at one k-point. In gaps over 2 eV the levels moved by 0.3% of the gap on average, the relaxation energies by 1.5% of their mean and the barriers by 5% of theirs. In narrower gaps those were 1.3%, 7% and 27%, the last mostly in a few cases. Cross-sections typically moved under twofold, but at worst by over 10⁵ (in Ge). By the later, fuller set of those repeats, about one in nine distances between the minima, and one in seven Huang–Rhys factors, moved by 10% or more. Searching 26 crossings in all coordinates changed their barriers by about 20% of their mean, and lowered 5 by over 0.1 eV. In a small cell, VASP's HSE06 repeated 172 sums of the two relaxation energies to 0.3% of their mean in the wider gaps, and to 0.5% in the narrower. In one more it ended in another electronic state, and was 55% higher. A barrier that rests on an extended curve is rough. Searching 47 defects again, with three times the random moves, found a state that was over 0.1 eV lower at 5 of their 154 stable charges (3%), all in oxides.", "definitions": "Q is the mass-weighted distance along the straight line from the higher charge's minimum (x = 0) to the lower's (x = 1). A charge's relaxation energy is its energy at the other's structure above its own minimum. Its phonon energy is from the cell's curvature along Q about that minimum, and its Huang–Rhys factor counts the phonons in its relaxation. A barrier on the curves is the least classical energy at which the two states meet, with the carrier at its band's edge. Tunnelling or a crossing off the line can make a real activation energy far lower, and a repulsive centre's field adds to it. Marcus's is (released − λ)²/4λ, for the mean relaxation energy λ, where the two are within twofold. A capture is inverted if it releases more than the final charge's relaxation energy. Light's energies are vertical ones, between the level and that band's edge. They're given where they lie in the gap and both charges keep the carrier on the defect, and don't show that it glows. A width is at half height, for a Gaussian. It takes one vibration along the line for all those in the cell, and so is narrower than they would give wherever soft and stiff ones both take part. A cross-section is for direct capture by many phonons alone, into one final structure, and is the coefficient over √(3kT/m), with the density-of-states mass. It leaves out capture through excited or hydrogen-like states, other vibrations, Auger capture and light, so a real one can be far larger. The carrier is taken to be in its band, though many oxides trap holes by themselves. A host's atom between the sites, with an empty site beside it, has sometimes just swung aside by about 1 Å, with its bonds whole. A small v is a vacancy.", "notes_with_values_in_HSE06_unless_they_name_another_method": ["In this host HSE06 traps a hole with no defect, about 0.13 eV from its band's edge. So a defect binds one only by as much as its level is deeper than that.", "Some of these results are doubtful; see the notes after them."], "band_gap_eV": {"HSE06": 5.66, "DD-r²SCAN": 6.82, "HISS": 6.42, "r²SCAN": 4.67}, "level_above_valence_band_eV": {"HSE06": 5.42, "DD-r²SCAN": 6.16, "HISS": 6.13, "r²SCAN": 4.63}, "distance_between_the_minima_u½Å": {"HSE06": 2.82, "DD-r²SCAN": 2.85, "HISS": 2.83, "r²SCAN": 2.78}, "longest_move_of_an_atom_Å": {"HSE06": 0.13, "DD-r²SCAN": 0.14, "HISS": 0.14, "r²SCAN": 0.13}, "part_of_each_relaxation_energy_from_ions_beyond_the_cell_eV": 0.29, "states": [{"charge": 0, "net_spin_μB": 0, "structure_in_HSE06": "One Sc lies on a 6-fold site of Y, with 6 O at 2.18 Å.", "relaxation_energy_eV": {"HSE06": 1.35, "DD-r²SCAN": 1.42, "HISS": 1.43, "r²SCAN": 1.27}, "phonon_energy_meV": {"HSE06": 33, "DD-r²SCAN": 34, "HISS": 35, "r²SCAN": 33}, "Huang_Rhys_factor": {"HSE06": 36.0, "DD-r²SCAN": 37.0, "HISS": 37.0, "r²SCAN": 34.0}}, {"charge": -1, "net_spin_μB": 1, "structure_in_HSE06": "One Sc lies on a 6-fold site of Y, with 6 O at 2.08 to 2.20 Å.", "relaxation_is_a_rough_one_from_an_extended_curve_in": "HSE06, DD-r²SCAN, HISS and r²SCAN", "relaxation_energy_eV": {"HSE06": 1.22, "DD-r²SCAN": 1.2, "HISS": 1.33, "r²SCAN": 1.06}, "phonon_energy_meV": {"HSE06": 33, "DD-r²SCAN": 34, "HISS": 34, "r²SCAN": 31}, "Huang_Rhys_factor": {"HSE06": 32.0, "DD-r²SCAN": 30.0, "HISS": 34.0, "r²SCAN": 28.0}}], "electron_capture": {"reaction": "Sc_Y(0) + e⁻ → Sc_Y(-1)", "centre": "neutral", "energy_released_eV": {"HSE06": 0.24, "DD-r²SCAN": 0.65, "HISS": 0.29, "r²SCAN": 0.04}, "barrier_rests_on_an_extended_curve_in": "HSE06, DD-r²SCAN, HISS and r²SCAN", "barrier_on_the_curves_eV": {"DD-r²SCAN": 0.08}, "Marcus's_barrier_eV": {"HSE06": 0.21, "DD-r²SCAN": 0.08, "HISS": 0.22, "r²SCAN": 0.27}, "absorbed_light_that_frees_the_carrier_eV": {"HSE06": 1.58, "DD-r²SCAN": 2.07, "HISS": 1.72, "r²SCAN": 1.32}, "direct_multiphonon_cross_section_at_300_K_cm²": {"HSE06": 5.6e-17, "DD-r²SCAN": 1.1e-14, "HISS": 4.8e-17, "r²SCAN": 5.4e-18}, "its_range_among_the_hybrids_in_decades": 2.4, "in_HSE06": {"coupling_eV_per_u½Å": 0.11, "coupling_taken_at": "Sc_Y(-1)", "Sommerfeld_factor_at_300_K": 1.0, "coefficient_at_300_K_cm³_per_s": 9.2e-10, "cross_section_cm²": {"150 K": 1.1e-18, "450 K": 3.4e-16}, "its_activation_energy_near_300_K_eV": 0.13}}, "hole_capture": {"reaction": "Sc_Y(-1) + h⁺ → Sc_Y(0)", "centre": "attractive", "energy_released_eV": {"HSE06": 5.42, "DD-r²SCAN": 6.16, "HISS": 6.13, "r²SCAN": 4.63}, "barrier_on_the_curves_eV": {"HSE06": "over 2.5", "DD-r²SCAN": "over 2.5", "HISS": "over 2.5"}, "Marcus's_barrier_eV": {"HSE06": "over 2.5", "DD-r²SCAN": "over 2.5", "HISS": "over 2.5", "r²SCAN": "over 2.5"}, "emitted_light_eV": {"HSE06": 4.08, "DD-r²SCAN": 4.74, "HISS": 4.7, "r²SCAN": 3.35}, "its_width_at_0_K_eV": {"HSE06": 0.56, "DD-r²SCAN": 0.58, "HISS": 0.58, "r²SCAN": 0.55}, "doubts_on_the_cross_section": "In HSE06 the capture releases over three times its relaxation energy, where one vibration gives far too little, and other routes usually take over. An attractive centre often captures much faster through its hydrogen-like states.", "direct_multiphonon_cross_section_at_300_K_cm²": {"HSE06": "under 1e-24", "DD-r²SCAN": "under 1e-24", "HISS": "under 1e-24", "r²SCAN": "under 1e-24"}, "in_HSE06": {"coupling_eV_per_u½Å": 0.012, "coupling_taken_at": "Sc_Y(-1)", "Sommerfeld_factor_at_300_K": 20.0}}, "agreement_between_methods": {"the_level_lies": {"in the gap's upper half": "HSE06, DD-r²SCAN, HISS and r²SCAN"}, "the_lower_barrier_on_the_curves_is": {"the electron's": "HSE06, DD-r²SCAN, HISS and r²SCAN"}, "the_electron's_capture_is": {"not inverted": "HSE06, DD-r²SCAN, HISS and r²SCAN"}, "the_hole's_capture_is": {"inverted": "HSE06, DD-r²SCAN, HISS and r²SCAN"}, "range_of_λ_among_the_hybrids_as_percent_of_its_mean": 7}, "atoms_in_HSE06": {"orbital_that_takes_the_carrier": "By Löwdin's projections at x = 0.5 and one k-point, which can make like atoms differ, it has 19% on Y3 (mostly d), 18% on Y1 (mostly d), 17% on Y2 (mostly d) and 15% on Y4 (mostly d), and 10% on the half of the atoms that is furthest from the defect.", "bonds_and_near_distances_that_change_most_Å_from_0_to_-1": ["Y1–O8 2.269 → 2.390", "Y4–O11 2.273 → 2.390", "Y2–O7 2.264 → 2.380", "O1–Sc1 2.179 → 2.084", "O9–Y5 2.296 → 2.219", "O10–Y6 2.290 → 2.214"], "columns": "atom | place at x = 0, in Å from the defect's middle | move to x = 1, in Å | moments at x = 0 and 1, in μB | Bader charges likewise", "nearest_atoms": ["Sc1 | 0.00 0.00 0.00 | -0.01 0.00 0.00 | 0.00 0.01 | 2.17 2.16", "O1 | 1.42 1.34 -0.96 | -0.11 0.00 0.07 | 0.00 0.03 | -1.48 -1.49", "O2 | 1.34 -0.96 1.42 | -0.01 -0.01 0.01 | 0.00 0.00 | -1.48 -1.48", "O3 | 0.96 -1.42 -1.34 | 0.00 0.01 0.01 | 0.00 0.00 | -1.48 -1.48", "O4 | -1.34 0.96 -1.42 | -0.03 0.00 0.00 | 0.00 0.00 | -1.48 -1.48", "O5 | -0.96 1.42 1.34 | -0.03 0.00 0.01 | 0.00 0.00 | -1.48 -1.48", "O6 | -1.42 -1.34 0.96 | -0.01 -0.01 0.02 | 0.00 0.00 | -1.48 -1.48", "Y1 | 2.27 0.01 -2.62 | 0.06 0.09 0.07 | 0.00 0.19 | 2.23 2.14", "Y2 | 2.64 2.99 0.01 | 0.07 -0.06 -0.09 | 0.00 0.19 | 2.23 2.15", "O7 | 1.04 3.83 1.39 | 0.00 -0.01 -0.01 | 0.00 0.01 | -1.49 -1.49", "O8 | 1.49 -1.38 -4.24 | 0.01 0.01 0.00 | 0.00 0.01 | -1.49 -1.49", "Y3 | 5.30 0.00 0.00 | -0.08 0.07 -0.07 | 0.00 0.16 | 2.24 2.17", "O9 | 3.91 1.04 -3.80 | -0.01 -0.06 -0.12 | 0.00 0.03 | -1.49 -1.50", "O10 | 4.25 3.81 -1.38 | 0.06 0.12 -0.01 | 0.00 0.03 | -1.49 -1.50", "Y4 | 5.30 2.65 -3.00 | -0.09 -0.07 0.06 | 0.00 0.17 | 2.23 2.16", "Y5 | 5.30 0.00 -5.30 | 0.01 0.00 -0.02 | 0.00 0.01 | 2.24 2.24", "Y6 | 5.30 5.30 0.00 | 0.01 0.02 0.01 | 0.00 0.01 | 2.24 2.24", "O11 | 6.69 4.26 -3.82 | -0.01 0.00 0.01 | 0.00 0.00 | -1.49 -1.49"], "Bader_electrons_on_no_atom_in_the_whole_cell": [0.0, 0.23]}, "curves_in_HSE06": {"columns": "x | Q in u½Å | the cell's energy in eV above its own minimum, of Sc_Y(0) | of Sc_Y(-1). Brackets mark a point that the curve leaves out, as one charge's electrons are changing their state there or before it, and a dash one that wasn't obtained.", "points": ["-1.55 | -4.37 | 2.605 | (3.018)", "-1.14 | -3.22 | 1.403 | (1.849)", "-0.75 | -2.12 | 0.602 | (1.074)", "-0.36 | -1.03 | 0.141 | (0.633)", "0.00 | 0.00 | 0.000 | (0.497)", "0.25 | 0.71 | 0.066 | (0.446)", "0.50 | 1.41 | 0.264 | 0.234", "0.75 | 2.12 | 0.593 | 0.062", "1.00 | 2.82 | 1.053 | 0.000", "1.38 | 3.90 | 2.004 | 0.152", "1.75 | 4.94 | 3.219 | 0.608", "2.13 | 6.01 | 4.763 | 1.406", "2.53 | 7.13 | 6.683 | 2.605"]}, "host_crystal": {"primitive_cell_Å": ["5.3045 5.3045 5.3045", "5.3045 -5.3045 -5.3045", "-5.3045 5.3045 -5.3045"], "supercell_matrix": [[-1, 1, 0], [0, -1, 1], [1, 2, 1]], "nearest_image_Å": 15, "means_over_directions_in_r²SCAN": {"optical_permittivity": 3.75, "static_permittivity": 12.8, "mean_longitudinal_optical_phonon_meV": 74}, "masses_of_one_band_and_valley_in_HSE06": {"electron": {"density_of_states": 0.52, "harmonic_mean": 0.52}, "hole": {"density_of_states": 2.9, "harmonic_mean": 2.5}}}, "notes_on_the_results": {"notes_with_values_in_HSE06_unless_they_name_another_method": ["With no defect, this host traps electrons in HSE06, and this level is little deeper than that, if at all. "]}, "run_times": ["HSE06 relaxation and search for lower electronic states in our DFT code, 3 runs (160 atoms): 27 to 39 s each on one H100.", "HSE06 in our DFT code: both charges' relaxations, the points of both curves, and the searches for lower electronic states (160 atoms): 243 s on one H100.", "HSE06 relaxation of the perfect supercell, and band edges in the primitive cell, in our DFT code (160 atoms): 20 s on one H200.", "HSE06 electron–phonon couplings with the band edges in our DFT code (160 atoms): 212 s on one H100.", "DD-r²SCAN in our DFT code: both charges' relaxations, the points of both curves, and the searches for lower electronic states (160 atoms): 305 s on one H100.", "DD-r²SCAN relaxation of the perfect supercell, and band edges in the primitive cell, in our DFT code (160 atoms): 20 s on one H200.", "HISS in our DFT code: both charges' relaxations, the points of both curves, and the searches for lower electronic states (160 atoms): 285 s on one H100.", "HISS relaxation of the perfect supercell, and band edges in the primitive cell, in our DFT code (160 atoms): 37 s on one H200.", "r²SCAN in our DFT code: both charges' relaxations, the points of both curves, and the searches for lower electronic states (160 atoms): 1,227 s on 32 vCPUs (Intel Xeon 6975P-C).", "r²SCAN relaxation of the perfect supercell, and band edges in the primitive cell, in our DFT code (160 atoms): 18 s on 32 vCPUs (AMD EPYC)."]}